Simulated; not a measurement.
{"formula": "Hg2Co3O8", "space_group": "P-1", "property": "refractive index and optical absorption", "method": {"name": "r²SCAN+U by independent particles, moved to HSE06's gap, without excitons, local fields, phonons or spin–orbit coupling", "program": "dft", "known_error": "We have no test on magnets, and in our tests on 54 other crystals with direct gaps over 1.2 eV, it missed the refractive index measured below the gap by 3% on average."}, "notes": ["In a magnet one shift for all transitions is crude, and those within an ion's own shell, which colour many such crystals, are missing. If p, d or f levels of Hg form a band edge, spin–orbit coupling mixes them, which can brighten a weak or forbidden transition, though not one that parity forbids.", "The onsets share the error of HSE06's gap. In our tests on 44 magnetic insulators of 3d metals, HSE06 missed the measured gap, mostly an edge of absorption, by 0.7 eV on average, and was usually too wide.", "Coordinates of k are in the reciprocal axes of the conventional cell.", "The remaining notes are on the crystal's structure and ground state.", "In our tests on oxides, the gap in r²SCAN with a U missed measured ones by 0.5 eV on average, and was about as often too wide as too narrow.", "r²SCAN+U can choose the wrong magnetic order, or give one to a crystal that really has none.", "With a U, an order of the d orbitals can distort a crystal far more than it really does."], "caution": "The crystal's structure or ground state is in some doubt; see the notes after the results.", "structure": {"cell": {"a": 4.898, "b": 5.714, "c": 6.139, "alpha": 63.61, "beta": 73, "gamma": 89.7}, "sites": [["Hg", "2i", 0.1762, 0.7139, 0.5558], ["Co", "1a", 0, 0, 0], ["Co", "2i", 0.4923, 0.2556, 0.9993], ["O", "2i", 0.1136, 0.687, 0.1923], ["O", "2i", 0.1158, 0.1315, 0.1916], ["O", "2i", 0.4046, 0.0865, 0.811], ["O", "2i", 0.4626, 0.589, 0.798]], "relaxed_in": "r²SCAN+U (U = 2.3 eV on Co)", "starting_structure": "a guess, made by putting other elements into a structure that a learned potential had relaxed, and scaling its cell"}, "values": {"refractive_index_at_long_wavelengths": 2.9, "electronic_permittivity": 8.39, "refractive_index_at_589_nm": 3.67, "refractive_index_at_589_nm_by_polarisation": {"at 18° from c": 3.26, "at 33° from a": 3.66, "at 46° from b": 4.05}, "birefringence_at_long_wavelengths": 0.233, "birefringence_at_589_nm": 0.788, "abbe_number": null, "onset_of_direct_absorption_at_1_per_μm_eV": 2.13, "onset_above_band_gap_eV": 0.2, "onset_of_direct_absorption_at_10_per_μm_eV": 2.23, "direct_absorption_at_589_nm_per_μm": 0, "efficiency_of_an_ideal_solar_cell_0.5_μm_thick_by_direct_absorption_percent": 17.7}, "ground_state": {"method": "r²SCAN+U", "program": "dft", "energy_above_hull_meV_per_atom": 102, "magnetic_order": "ferrimagnetic", "kind_of_order_is_decided_in_this_method": false}, "notes_on_the_results": {"notes": ["Every transition is moved up by 1.01 eV, which makes the least direct gap 2.13 eV, as in HSE06. The band gap in HSE06 is 1.92 eV, and without a phonon or the flip of a spin nothing is absorbed between the two.", "The transition across r²SCAN+U's least direct gap, at a point near k = (0.45, 0.08, 0.19), is weak: its Kane energy 2|p|²/m is 0.13 eV, as a mean over polarisations. The first transition at that point whose mean Kane energy is 1 eV or more lies 2.44 eV higher.", "The polarisations' onsets lie close together: their spread, from where one reaches 1 per μm to where all do, is 0.03 eV.", "Up to 9 eV, the mean ε₂, smoothed by 0.1 eV, has a peak of 11 at 4.0 eV.", "The mean index rises by 0.1709 from 656 to 486 nm, for an Abbe number of 15.7, which doesn't count, since the crystal absorbs at or near those wavelengths.", "Sunlight (AM1.5G) offers 16.4 mA/cm² above the band gap of 1.92 eV, of which a film 500 nm thick on a mirror, with no reflection at its front, absorbs 11.9 by direct transitions. With only the radiative loss of a perfect absorber with that gap, a film's efficiency would be 17.7%.", "The remaining notes are on the crystal's structure and ground state.", "The crystal's relaxation began in space group C2/m with 13 atoms in the primitive cell, and didn't keep that symmetry.", "The magnetic order is undecided, since the lowest states are too close to rank with confidence.", "The gap depends on the order: in r²SCAN+U and on the same k-points, another state, with opposed spins and no net moment, has a gap that is 0.06 eV narrower."]}, "run_times": {"this_property": ["HSE06 single point with band energies (13 atoms, 60 k-points, bands at 11 k-points, spin-polarised): 2.3 min on 16 vCPUs (Intel Xeon).", "r²SCAN+U single point with independent-particle optics (13 atoms, 288 k-points, 120 bands, k·p interpolation between the k-points, spin-polarised): 2.6 min on 16 vCPUs (Intel Xeon).", "r²SCAN+U single point with independent-particle optics (13 atoms, 288 k-points, 1 k-point for the optics, 32 empty bands, spin-polarised): 4.0 min on 16 vCPUs (Intel Xeon).", "Together these used 2.4 vCPU-hours."]}}